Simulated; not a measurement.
{"formula": "Y3Al5O12", "space_group": "Ia-3d", "property": "point defect", "of": {"defect": "Ta on Al's site", "site": ["Al", "16a", 0, 0, 0]}, "method": {"name": "HSE06 supercell at one k-point, with the atoms relaxed from where r²SCAN left them after a search in PBEsol, and corrected for its size, with r²SCAN's changes of energy in a larger supercell of 160 atoms", "program": "VASP 6.6.1, with our DFT code for the band gap and the permittivities, and pydefect 0.10.1 for the correction", "known_error": "Twelve levels of V to Ni in five semiconductors, none an oxide or halide, lay 0.2 eV too near the valence band on average and up to 0.75; those tests had no larger supercell, no relaxation in the hybrid and no 4d or 5d guest. This method failed a later check on impurities of many sorts, though it would have passed without the cases in Ge. It missed 11 of 52 measured levels, and we allowed at most a fifth. With each missed one put at a band edge, it was off by 17% of the gap on average, and a guess of mid-gap by 24%. That leaves out 54 more, which it hadn't settled or hadn't been run for. Of the 33 in hosts other than Ge it missed 2, and was off by 9%, against that guess's 24%."}, "notes": ["Each charge's spin was chosen at a k-point that splits degenerate levels, and in PBEsol unless another came close there, so a higher one may be the true one. Only the nearest neighbours are listed, so longer bonds may be left out. An element's sites are numbered in the order in which the structure lists them.", "Spin–orbit coupling is left out, though it is strong in the 5d shell of Ta, so any level or spin that involves that shell is less sure.", "The remaining notes are on the crystal's structure and ground state.", "The gap in r²SCAN is typically 20 to 30% too narrow, by our tests."], "caution": "Some of these results are doubtful; see the notes after them.", "values": {"host_band_gap_eV": 6.31, "stable_charges": [2, 1, 0, -1, -2], "transition_levels": [{"charges": "+2/+1", "above_valence_band_eV": 4.56, "below_conduction_band_eV": 1.75}, {"charges": "+1/0", "above_valence_band_eV": 5.55, "below_conduction_band_eV": 0.76}, {"charges": "0/-1", "above_valence_band_eV": 5.82, "below_conduction_band_eV": 0.48}, {"charges": "-1/-2", "above_valence_band_eV": 6.25, "below_conduction_band_eV": 0.06}], "capture_of_a_carrier": {"charge_before": 1, "captures": "hole", "zero_phonon_line_eV": 4.56, "relaxation_energy_eV": 1.14, "mean_phonon_energy_meV": 85, "huang_rhys_factor": 13.5, "classical_barrier_to_nonradiative_capture_eV": 2.55, "emission_peak_if_radiative_eV": 3.41, "emission_width_at_300_K_eV": 0.76}}, "structure": {"cell": {"a": 12.01}, "sites": [["Y", "24c", 0.125, 0, 0.25], ["Al", "16a", 0, 0, 0], ["Al", "24d", 0.375, 0, 0.25], ["O", "96h", 0.0307, 0.0504, 0.6489]], "relaxed_in": "r²SCAN", "starting_structure": "a measured one from the Crystallography Open Database"}, "ground_state": {"method": "r²SCAN", "program": "our DFT code", "energy_above_hull_meV_per_atom": 0, "magnetic_order": "none"}, "notes_on_the_results": {"notes": ["Charges from +2 to −2 were calculated, in a supercell of 80 atoms whose images lie 10.4 Å apart. There, at one mean-value k-point, away from Γ, VASP relaxed 41 defect structures with PBEsol, and then, with r²SCAN, the best at each charge that the defect held. A relaxation stops, often at its first step in the second functional, once it is predicted to gain under 4 meV more in the first or 8 meV in the second, and that gain is counted. One that runs out of steps may have up to 50 meV left. The size correction (after Kumagai and Oba) uses a static permittivity of 11.1. Each of two sites of Al had its own search through the charges. The numbers here are for the site Al1, on which the defect costs least in r²SCAN, to within 0.05 eV, at a charge of 0.", "VASP then relaxed the perfect cell and five of the defect's structures in HSE06, on the same lattice. The perfect cell's atoms moved by up to 0.01 Å, which gained 0.02 eV, and the defect's structures were given the same moves beforehand. The valence-band top is the perfect cell's highest level, moved by r²SCAN's step from its k-point to the true top. The gap of 6.31 eV is HSE06's by our DFT code on r²SCAN's structure, plus the 0.05 eV by which relaxing widened it at the cell's k-point.", "With r²SCAN, VASP also relaxed the states that are stable or nearly so in a larger supercell, of 160 atoms whose images lie 12.0 Å apart, and corrected them likewise. That changed their energies by −0.01 eV at +2, −0.01 eV at +1, −0.03 eV at 0, −0.04 eV at −1 and −0.05 eV at −2. HSE06 wasn't run in that cell, and its energies at those charges are given the same changes.", "As the Fermi level rises through the gap, the defect's charge goes from +2 to +1, then 0, then −1, then −2. (+2/+1) lies 4.56 eV above the valence-band top and 1.75 eV below the conduction-band bottom. (+1/0) lies 5.55 eV above the valence-band top and 0.76 eV below the conduction-band bottom. (0/−1) lies 5.82 eV above the valence-band top and 0.48 eV below the conduction-band bottom. (−1/−2) lies 6.25 eV above the valence-band top and 0.06 eV below the conduction-band bottom.", "Counting from the valence-band top, the study from r²SCAN's energies, in HSE06's gap of 6.26 eV on r²SCAN's structure, has (+2/+1) at 4.71 eV; (+1/0) at 5.48 eV; (0/−1) at 5.75 eV.", "At a charge of +2, it has 6 O at 1.97 Å, where Al had 6 O at 1.93 Å. At a charge of +1, with one unpaired electron and 85% of the atoms' spin on one Ta, it has 6 O at 1.98 to 2.06 Å, where Al had 6 O at 1.93 Å. At a charge of 0, with two unpaired electrons and 74% of the atoms' spin on one Ta, it has 6 O at 2.05 to 2.13 Å, where Al had 6 O at 1.93 Å. At a charge of −1, with one unpaired electron and 73% of the atoms' spin on one Ta, it has 6 O at 2.02 to 2.18 Å, where Al had 6 O at 1.93 Å, and lies 0.3 Å off the site. At a charge of −2, with two unpaired electrons and 81% of the atoms' spin on one Ta, it has 6 O at 2.10 to 2.20 Å, where Al had 6 O at 1.93 Å, and lies 0.3 Å off the site.", "The defect's own relaxation in HSE06 gained 0.01 eV at +2, 0.01 eV at +1, 0.02 eV at 0, 0.01 eV at −1 and 0.02 eV at −2.", "At a charge of +1 the defect can capture a hole from the valence-band top, which frees 4.56 eV. The atoms then move, by 1.4 amu^½ Å in mass-weighted distance, and give 1.14 eV to phonons, so the emission peaks at 3.41 eV. Of that relaxation, 0.41 eV is the correction for the cell's size, mostly for the ions' polarisation beyond it. The motion and its forces are only those within the cell. By the forces that set off that motion, the phonons' mean energy is 85 meV, and so the Huang–Rhys factor is 13. That makes the band 0.73 eV wide at half its height in the cold, and 0.76 eV at 300 K. The two states' parabolas cross 2.5 eV up, which is the classical barrier to capture without light. Any error in HSE06's gap passes into these energies. Stiff modes rule the phonons' mean energy, so the Huang–Rhys factor is a lower bound. This isn't the light of a transition within Ta's own d or f shells, which wasn't calculated. In our one test, HSE06 put the emission of C in GaN 0.6 eV too low.", "Where Ta has a partly filled d or f shell, its levels are less sure, since its starting structures and spins come from semilocal functionals, and a hybrid too can misplace such a shell. That near the conduction-band bottom, and at so high a charge, (−1/−2) may not lie in the gap at all, given the error of the correction for the cell's size.", "The levels on the other site are only for information, and are from r²SCAN's energies in the first supercell, counted from HSE06's valence-band top. On Al2 it costs 1.33 eV more in mid-gap, and has (+2/+1) at 4.51 eV; (+1/0) at 5.27 eV; (0/−1) at 6.02 eV.", "In r²SCAN another spin lay about as low at a charge of 0. The hybrid may not have been run with that spin, so such a charge may be more stable than it seems here.", "In the study in r²SCAN, the last electron at a charge of −2 is bound hardly more deeply, if at all, than one that traps itself in the perfect crystal, which gains perhaps 0.25 eV with its self-interaction avoided. So it may belong or pass to the host, and that charge may not be stable. HSE06 often makes so wide a gap too narrow, by a few tenths of an eV or, in the widest, by over 2 eV, so levels may lie further from one edge or both than is given, and one just inside the true gap may be missed.", "The functionals r²SCAN, HSE06 and DD-RSH-CAM agree that this defect can turn positive (a donor level) or negative (an acceptor level), but not on its charges: in r²SCAN it is stable at a charge of +2, +1, 0 and −1; in HSE06 at +2, +1, 0, −1 and −2; in DD-RSH-CAM at +2, +1, 0 and −2. A level counts here however deep it is, and needn't dope the crystal. Further charges may be stable in DD-RSH-CAM. Of the levels that can be compared, (+2/+1) differs most: r²SCAN, HSE06 and DD-RSH-CAM put it 75%, 72% and 68% of the way up their gaps, and differ by 7% of the gap. These results aren't independent: each hybrid starts from r²SCAN's structures and spins and tries no other charge, and r²SCAN takes HSE06's band edges."]}, "run_times": {"this_property": ["Our DFT code, r²SCAN single point (80 atoms, 3×3×3 k-mesh): 9 s on 16 vCPUs (AMD EPYC).", "Our DFT code, HSE06 single point with band energies (80 atoms, 2×2×2 k-mesh, bands at 1 k-point): 2.5 min on 32 vCPUs (AMD EPYC).", "Our DFT code, r²SCAN single point with band energies (80 atoms, 3×3×3 k-mesh, bands at 4 k-points): 14 s on 16 vCPUs (AMD EPYC).", "Our DFT code, r²SCAN DFPT Γ-point phonons, permittivity and Born charges with their ground state (80 atoms, 3×3×3 k-mesh, further k-points of its own for the field's response): 4.8 min on 16 vCPUs (AMD EPYC).", "pydefect, finite-size charge corrections, 48 runs: 1 to 3 s each on 4 vCPUs (AMD EPYC), summing to 99 s.", "Its runs, timed or not, include those on the perfect crystal, and the semilocal search for the defect's structures."]}}